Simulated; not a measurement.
{"formula": "Mg6NiMnO8", "space_group": "P4/mmm", "property": "effective masses", "method": {"name": "r²SCAN+U without spin–orbit coupling or phonons, as the bare bands' conductivity masses, averaged over each edge's carriers at 300 K", "program": "The DFT code and BoltzTraP2 26.3.1"}, "notes": ["A carrier's mass is the harmonic mean over directions.", "The distance to the next band is the least at one k-point, among the states within 0.1 eV of the edge.", "The masses are averaged over magnetic domains.", "The moments are held in their order, which a real crystal may have lost at 300 K. Another order, even of nearly the same energy, can halve or double a heavy mass.", "Values are capped at 50 mₑ. A heavier mass is only rough, and the interpolation's noise can make it far too light.", "The calculated cell is nearly 16 copies of a smaller one. That folds the bands, so the next band can be the same one, brought from another wavevector.", "These masses can depend strongly on the U, and with the same U two codes differed by a quarter in one of our tests. Real carriers in such a crystal may hop as small polarons, which are left out.", "The remaining notes are on the crystal's structure and ground state.", "In our tests on oxides, the gap in r²SCAN with a U missed measured ones by 0.5 eV on average, and was about as often too wide as too narrow.", "r²SCAN+U can choose the wrong magnetic order, or give one to a crystal that really has none."], "caution": "Some of these results are doubtful; see the notes after them.", "structure": {"cell": {"a": 4.243, "c": 8.473}, "sites": [["Mg", "1a", 0, 0, 0], ["Mg", "1c", 0.5, 0.5, 0], ["Mg", "4i", 0, 0.5, 0.249], ["Ni", "1b", 0, 0, 0.5], ["Mn", "1d", 0.5, 0.5, 0.5], ["O", "2e", 0, 0.5, 0.5], ["O", "2f", 0, 0.5, 0], ["O", "2g", 0, 0, 0.2501], ["O", "2h", 0.5, 0.5, 0.2419]], "relaxed_in": "r²SCAN+U (U = 2.4 eV on Ni and 1.7 eV on Mn)", "starting_structure": "a calculated one from the Materials Project"}, "values": {"electron_mass_mₑ": 3.2, "electron_masses_by_direction_mₑ": {"in the ab plane": 2.1, "along c": "over 50"}, "electron_density_of_states_mass_mₑ": 4.5, "effective_density_of_conduction_states_at_300_K_per_cm3": 2.4e+20, "distance_to_the_next_conduction_band_of_its_spin_eV": 0.28, "hole_mass_mₑ": 2.7, "hole_masses_by_direction_mₑ": {"in the ab plane": 1.8, "along c": "over 50"}, "hole_density_of_states_mass_mₑ": 6.1, "effective_density_of_valence_states_at_300_K_per_cm3": 3.8e+20, "distance_to_the_next_valence_band_of_its_spin_eV": 0.1}, "ground_state": {"method": "r²SCAN+U", "program": "dft", "energy_above_hull_meV_per_atom": 20, "magnetic_order": "antiferromagnetic"}, "notes_on_the_results": {"notes": ["Electrons: 2.14 mₑ in the ab plane and 950 along c, with a harmonic mean of 3.20. Their density-of-states mass, with all bands and valleys, is 4.51 mₑ. At the edge's own wavevector, the next band of its spin lies 0.43 eV higher. Among the states within 0.1 eV of the edge, that vertical distance falls to about 0.28 eV.", "Holes: 1.79 mₑ in the ab plane and 420 along c, with a harmonic mean of 2.68. Their density-of-states mass, with all bands and valleys, is 6.12 mₑ. At the edge's own wavevector, the next band of its spin lies 0.24 eV lower. Among the states within 0.1 eV of the edge, that vertical distance falls to about 0.10 eV.", "The remaining notes are on the crystal's structure and ground state.", "Another structure of this formula, one from the Materials Project in space group P4/mmm too but with its atoms arranged differently, lies 6 meV per atom below the crystal.", "The lowest calculated mixture of competing phases rests on the fitted energy of Ni, with which that metal's compounds are usually off by 0.1 eV for each of its atoms, and seldom by over 0.3. Alloys and other metal-rich compounds of Ni are left out in r²SCAN+U, and one of them might lower the mixture."], "on_the_method": {"known_error": "We have no test on magnets or on bands as narrow as its electrons', whose masses depend strongly on the functional and the U, and whose real carriers often hop as small polarons."}}, "run_times": {"this_property": ["r²SCAN+U single point with band energies, 6 runs (32 atoms, 150 k-points, spin-polarised): from 15 s (bands at 1 k-point) to 1.7 min (bands at 320 k-points) on 16 vCPUs (AMD EPYC), summing to 6.2 min.", "BoltzTraP2, band interpolation and Boltzmann transport (32 atoms, 8 bands, 473 irreducible k-points): 5 s on 4 vCPUs (Intel Xeon).", "Together these used 1.7 vCPU-hours."]}}